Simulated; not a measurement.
{"molecule": "ScH(NEtMe)2", "what": "How bis(ethylmethylamido)hydridoscandium ionises, takes up an electron and breaks into ions, in the gas", "formula": "C6H17N2Sc", "ligands": {"NEtMe": "ethylmethylamido"}, "about": "Each species is calculated as one molecule in vacuum, in its lowest form found. Molecules are chosen to fill series, and some have never been made.", "series": ["The ions of MH(NEtMe)2, in the gas", "The ions of Sc(NEtMe)2X, in the gas", "The ions of ScHX2, in the gas", "Ions by the loss of H from MH(NEtMe)2, in the gas", "Ions by the loss of X from Sc(NEtMe)2X, in the gas", "Ions by the loss of H from ScHX2, in the gas", "Ions by the loss of NEtMe from MH(NEtMe)2, in the gas", "Ions by the loss of NEtMe from Sc(NEtMe)2X, in the gas", "Ions by the loss of X from ScHX2, in the gas"], "method": {"program": "PySCF 2.15.1, with density fitting. Our own code converges most of its orbitals, by direct minimisation, moves the atoms, and does some of its sums in a faster order.", "structures": "Relaxed in ωB97X-D3(BJ) and def2-TZVP (def2-SVP on C and H past 12 atoms), with core potentials beyond Kr, and with diffuse s and p functions for an anion. Differences of its forces gave the harmonic vibrations. Hirshfeld's charges and spins rest on spherical, spin-restricted Hartree–Fock atoms in their ground configurations, with fractional fillings.", "search": "A neutral's shapes, conformers and spins were searched with the learned potential OrbMol-v2, and then with DFT. Each ion was relaxed in its likely spins, first in def2-SVP, from the neutral's structure, from forms that the potential proposed and, with up to 8 atoms, from stretched and bent ones. It's the lowest form that any start reached, even if its bonds changed. Other isomers weren't searched for, and may lie lower.", "energies": "Differences of single points on those structures, with all electrons and scalar relativity (X2C), in x2c-TZVPPall with diffuse s, p and d functions (on H, x2c-TZVPall with a diffuse s). Each electronic state is the lowest found in ωB97X-D3(BJ), and the other methods start from it. Open shells are unrestricted, and so is a singlet where that was found to lower it. The main method is ωB97M-V, whose VV10 term is added after convergence, and B2GP-PLYP is a double hybrid. Each species has the spin that is lowest in ωB97M-V, unless all three other functionals put another lower. PBE0, and r²SCAN more so, tend to spread a hole or an extra electron too widely, which makes such ions too stable. An anion counts only if it holds its electron, in ωB97M-V and at its own structure, since the energy of one that doesn't depends on the basis.", "shared_terms": "Every method's value includes the same spin–orbit shift, from two-component X2C with Boettger's screening, in a split-valence basis, with 30% exact and 70% non-collinear Slater exchange, whose spin part is scaled where a transition metal's spin would otherwise change. In tests that scaling itself lowered a state by up to 0.14 eV (2% of an ionisation energy), and which states had it isn't recorded. The shift can also miss much of a degenerate level's lowering, which matters most in small radicals of heavy metals. Adiabatic values and thresholds are for 0 K, with the same unscaled zero-point energies. Vertical ones have none. An affinity is positive where the anion lies below the neutral.", "neutrals_whose_search_was_refined_in_PBE0-D3(BJ)_in_dft": ["ScH(NEtMe)2", "Sc(NEtMe)2", "NEtMe"]}, "checks_against_measurements": ["On 24 measured vertical ionisation energies of transition metals' compounds (d⁰ and d¹⁰ halides and oxides, metallocenes and two carbonyls), ωB97M-V is off by a mean of 0.22 eV (2.3%), which passes the limit of 5% that was set beforehand, as do its trends. It had no case like this one, so this counts as unchecked.", "On 23 measured adiabatic ionisation energies of transition metals' compounds (small oxides, carbonyls, Cp compounds and three monofluorides), ωB97M-V is off by a mean of 0.22 eV (2.9%), which passes the limit of 5% that was set beforehand, as do its trends. It had no case like this one, so this counts as unchecked.", "On 36 measured adiabatic electron affinities of transition metals' compounds (mostly oxides and carbonyls, with only two halides), ωB97M-V is off by a mean of 0.20 eV (9.8%), which passes the limit of 12% that was set beforehand, as do its trends. It had no case like this one, so this counts as unchecked.", "On 14 measured vertical detachment energies (two thirds of them of metal halides' closed-shell anions), ωB97M-V is off by a mean of 0.13 eV (2.7%), but that is too few to judge. It gave no value for 1 more. Its mean signed error is -2.0%, and its largest is 0.22 eV. Its differences between related molecules are 17% off, and 5 of the 5 that are clearly not zero have the right sign. The other methods' mean errors are PBE0-D3(BJ) 11.1% on 14, r²SCAN-D4 15.0% on 14, B2GP-PLYP-D3(BJ) 5.4% on 14, CCSD(T) 1.2% on 14.", "On 16 measured thresholds of dissociative ionisation (of halomethanes, three hydrides and three carbonyls), ωB97M-V is off by a mean of 0.25 eV (2.1%), which passes the limit of 3% that was set beforehand, as do its trends. It had no case like this one, so this counts as unchecked.", "Vertical affinities and the other thresholds have no check of their own."], "check_of_the_search": "120 of these molecules, of up to 25 atoms, were drawn at random and calculated again from other starts, with twice the search. Of 63 main-group ones, 59 kept their ionisation energies and adiabatic affinity within 0.05 eV (about 0.5% of an ionisation energy), and in 1 a value changed by over 0.2 eV or only one search found the ion. Of 57 with a transition metal, 54 kept their ionisation energies and adiabatic affinity within 0.05 eV (about 0.5% of an ionisation energy), and in none a value changed by over 0.2 eV or only one search found the ion.", "check_in_a_second_code": "Psi4 1.11 repeated ωB97M-V's single points for 56 small molecules drawn at random, from its own first guess and with no search for the electronic state. Of 99 adiabatic ionisation energies and affinities, 88 agree within 0.02 eV (about 0.2% of an ionisation energy, or 1% of an affinity), and 9 differ by over 0.1 eV. In 8 of those Psi4's total energies are the higher, as they would be if it stopped in a higher state. The median difference is 0.3 meV. ", "ionisation": {"vertical_ionisation_energy": {"eV": {"ωB97M-V": 7.85, "PBE0-D3(BJ)": 7.46, "r²SCAN-D4": 7.24, "B2GP-PLYP-D3(BJ)": 7.85}, "agreement": "They agree on its sign, and span 0.61 eV (8% of ωB97M-V's).", "of_which_eV": {"spin–orbit": 0.0}}, "adiabatic_ionisation_energy": {"the_ion_is": "rearranged", "eV": {"ωB97M-V": 7.13, "PBE0-D3(BJ)": 7.0, "r²SCAN-D4": 6.93, "B2GP-PLYP-D3(BJ)": 7.13}, "agreement": "They agree on its sign, and span 0.20 eV (3% of ωB97M-V's).", "of_which_eV": {"zero-point": -0.03, "spin–orbit": 0.0}}, "the_ion's_relaxation_from_the_neutral's_structure_in_ωB97M-V_eV": -0.69, "the_orbital_that_is_emptied_in_ωB97M-V": {"percent_on": {"N 2p": 70, "H 1s": 13, "Sc 3d": 7, "C 2p": 6}, "rms_radius_Å": 1.7, "without_that_electron_it_is_a": "doublet"}, "notes": ["ScH(NEtMe)2⁺ has 1 new Sc–C contact at a bonding distance (2.65 Å).", "A spectrum is unlikely to show the adiabatic value, since that form is so unlike the neutral, and a barrier may lie between them.", "In the search's def2-SVP, the lowest form with the neutral's bonds is a doublet 0.2 eV higher, which may not be a minimum."]}, "attachment": {"adiabatic_electron_affinity": {"eV": {"ωB97M-V": 0.25, "PBE0-D3(BJ)": 0.37, "r²SCAN-D4": 0.44, "B2GP-PLYP-D3(BJ)": 0.28}, "agreement": "They agree on its sign, and span 0.19 eV (76% of ωB97M-V's).", "of_which_eV": {"zero-point": 0.09, "spin–orbit": 0.0}}, "anion's_vertical_detachment_energy": {"eV": {"ωB97M-V": 0.46, "PBE0-D3(BJ)": 0.58, "r²SCAN-D4": 0.62, "B2GP-PLYP-D3(BJ)": 0.5}, "agreement": "They agree on its sign, and span 0.16 eV (35% of ωB97M-V's).", "of_which_eV": {"spin–orbit": 0.0}}, "the_extra_electron's_orbital_in_the_relaxed_anion_in_ωB97M-V": {"percent_on": {"Sc 3d": 42, "Sc 4s": 29, "beyond the free atoms' filled and partly filled shells": 25}, "rms_radius_Å": 2.3, "without_that_electron_it_is_a": "singlet"}, "notes": ["At the neutral's structure, ScH(NEtMe)2⁻ isn't bound in these calculations, so no vertical affinity is given."]}, "breaking": {"a_threshold_is": "The least energy that an electron has to bring, for two parts at rest in their lowest forms. An ion can appear later than that, since no barrier or rate of breaking is calculated, and attachment happens only at the molecule's resonances, which aren't calculated either. A negative threshold means that the step gives out energy. To break a bond into neutrals or an ion pair, an electron usually has to excite the molecule first, which can take several eV more than the energy given. Only the breaks that are listed were calculated, and another, such as one within a ligand or the loss of H2 or HX, may need less.", "breaks": [{"parts": [{"species": "Sc(NEtMe)2", "name": "bis(ethylmethylamido)scandium", "spins": {"Sc(NEtMe)2": "doublet", "Sc(NEtMe)2⁺": "singlet", "Sc(NEtMe)2⁻": "singlet"}, "in_ωB97M-V_eV": {"adiabatic ionisation energy, to Sc(NEtMe)2⁺ (rearranged)": 4.8, "adiabatic electron affinity": 0.6}, "notes": ["Sc(NEtMe)2⁺ has 2 new Sc–C contacts at a bonding distance (2.62 Å).", "In the search's def2-SVP, the lowest form with the neutral's bonds is a singlet 0.5 eV higher, which may not be a minimum."]}, {"species": "H", "name": "hydrogen atom", "spins": {"H": "doublet", "H⁺": "singlet", "H⁻": "singlet"}, "in_ωB97M-V_eV": {"adiabatic ionisation energy": 13.45, "adiabatic electron affinity": 0.76}}], "thresholds": [{"bond dissociation energy at 0 K": "ScH(NEtMe)2 → Sc(NEtMe)2 + H", "eV": {"ωB97M-V": 3.24, "PBE0-D3(BJ)": 3.02, "r²SCAN-D4": 3.06, "B2GP-PLYP-D3(BJ)": 3.1}, "agreement": "They agree on its sign, and span 0.22 eV (7% of ωB97M-V's).", "of_which_eV": {"zero-point": -0.17, "spin–orbit": 0.0}}, {"dissociative ionisation": "e⁻ + ScH(NEtMe)2 → Sc(NEtMe)2⁺ (rearranged) + H + 2 e⁻", "eV": {"ωB97M-V": 8.04, "PBE0-D3(BJ)": 7.85, "r²SCAN-D4": 7.85, "B2GP-PLYP-D3(BJ)": 7.88}, "agreement": "They agree on its sign, and span 0.19 eV (2% of ωB97M-V's).", "of_which_eV": {"zero-point": -0.13, "spin–orbit": 0.0}, "dissociation_energy_of_ScH(NEtMe)2⁺_into_these_in_ωB97M-V_eV": 0.91}, {"dissociative ionisation": "e⁻ + ScH(NEtMe)2 → Sc(NEtMe)2 + H⁺ + 2 e⁻", "eV": {"ωB97M-V": 16.69, "PBE0-D3(BJ)": 16.65, "r²SCAN-D4": 16.67, "B2GP-PLYP-D3(BJ)": 16.67}, "agreement": "They agree on its sign, and span 0.04 eV (0% of ωB97M-V's).", "of_which_eV": {"zero-point": -0.17, "spin–orbit": 0.0}, "dissociation_energy_of_ScH(NEtMe)2⁺_into_these_in_ωB97M-V_eV": 9.57}, {"dissociative attachment": "e⁻ + ScH(NEtMe)2 → Sc(NEtMe)2⁻ + H", "eV": {"ωB97M-V": 2.64, "PBE0-D3(BJ)": 2.55, "r²SCAN-D4": 2.55, "B2GP-PLYP-D3(BJ)": 2.55}, "agreement": "They agree on its sign, and span 0.09 eV (3% of ωB97M-V's).", "of_which_eV": {"zero-point": -0.21, "spin–orbit": 0.0}, "dissociation_energy_of_ScH(NEtMe)2⁻_into_these_in_ωB97M-V_eV": 2.89}, {"dissociative attachment": "e⁻ + ScH(NEtMe)2 → Sc(NEtMe)2 + H⁻", "eV": {"ωB97M-V": 2.48, "PBE0-D3(BJ)": 2.43, "r²SCAN-D4": 2.39, "B2GP-PLYP-D3(BJ)": 2.59}, "agreement": "They agree on its sign, and span 0.20 eV (8% of ωB97M-V's).", "of_which_eV": {"zero-point": -0.17, "spin–orbit": 0.0}, "dissociation_energy_of_ScH(NEtMe)2⁻_into_these_in_ωB97M-V_eV": 2.73}, {"ion pair": "e⁻ + ScH(NEtMe)2 → Sc(NEtMe)2⁺ (rearranged) + H⁻ + e⁻", "eV": {"ωB97M-V": 7.28, "PBE0-D3(BJ)": 7.27, "r²SCAN-D4": 7.17, "B2GP-PLYP-D3(BJ)": 7.38}, "agreement": "They agree on its sign, and span 0.21 eV (3% of ωB97M-V's).", "of_which_eV": {"zero-point": -0.13, "spin–orbit": 0.0}}]}, {"parts": [{"species": "ScH(NEtMe)", "name": "(ethylmethylamido)hydridoscandium", "spins": {"ScH(NEtMe)": "doublet", "ScH(NEtMe)⁺": "singlet", "ScH(NEtMe)⁻": "singlet"}, "in_ωB97M-V_eV": {"adiabatic ionisation energy": 5.56, "adiabatic electron affinity, to ScH(NEtMe)⁻ (rearranged)": 0.56}, "notes": ["ScH(NEtMe) has 1 further Sc–C contact at a bonding distance (2.63 Å).", "ScH(NEtMe)⁻ has 1 stretched or broken Sc–C bond (4.08 Å).", "In the search's def2-SVP, the lowest form with the neutral's bonds is a triplet 0.4 eV higher, which may not be a minimum."]}, {"species": "NEtMe", "name": "ethylmethylaminyl radical", "spins": {"NEtMe": "doublet", "NEtMe⁺": "singlet", "NEtMe⁻": "singlet"}, "in_ωB97M-V_eV": {"adiabatic ionisation energy, to NEtMe⁺ (rearranged)": 5.19, "adiabatic electron affinity": 0.57}, "notes": ["NEtMe⁺ has 1 stretched or broken C–H bond (1.97 Å) and 1 new N–H contact at a bonding distance (1.02 Å).", "In the search's def2-SVP, the lowest form with the neutral's bonds is a triplet 3.6 eV higher, which may not be a minimum."]}], "thresholds": [{"bond dissociation energy at 0 K": "ScH(NEtMe)2 → ScH(NEtMe) + NEtMe", "eV": {"ωB97M-V": 3.76, "PBE0-D3(BJ)": 3.67, "r²SCAN-D4": 3.59, "B2GP-PLYP-D3(BJ)": 3.92}, "agreement": "They agree on its sign, and span 0.33 eV (9% of ωB97M-V's).", "of_which_eV": {"zero-point": -0.15, "spin–orbit": 0.0}}, {"dissociative ionisation": "e⁻ + ScH(NEtMe)2 → ScH(NEtMe)⁺ + NEtMe + 2 e⁻", "eV": {"ωB97M-V": 9.32, "PBE0-D3(BJ)": 9.22, "r²SCAN-D4": 9.12, "B2GP-PLYP-D3(BJ)": 9.43}, "agreement": "They agree on its sign, and span 0.31 eV (3% of ωB97M-V's).", "of_which_eV": {"zero-point": -0.1, "spin–orbit": 0.0}, "dissociation_energy_of_ScH(NEtMe)2⁺_into_these_in_ωB97M-V_eV": 2.19}, {"dissociative ionisation": "e⁻ + ScH(NEtMe)2 → ScH(NEtMe) + NEtMe⁺ (rearranged) + 2 e⁻", "eV": {"ωB97M-V": 8.95, "PBE0-D3(BJ)": 8.94, "r²SCAN-D4": 8.96, "B2GP-PLYP-D3(BJ)": 9.09}, "agreement": "They agree on its sign, and span 0.15 eV (2% of ωB97M-V's).", "of_which_eV": {"zero-point": -0.02, "spin–orbit": 0.0}, "dissociation_energy_of_ScH(NEtMe)2⁺_into_these_in_ωB97M-V_eV": 1.83}, {"dissociative attachment": "e⁻ + ScH(NEtMe)2 → ScH(NEtMe)⁻ (rearranged) + NEtMe", "eV": {"ωB97M-V": 3.2, "PBE0-D3(BJ)": 3.09, "r²SCAN-D4": 2.99, "B2GP-PLYP-D3(BJ)": 3.31}, "agreement": "They agree on its sign, and span 0.32 eV (10% of ωB97M-V's).", "of_which_eV": {"zero-point": -0.2, "spin–orbit": 0.0}, "dissociation_energy_of_ScH(NEtMe)2⁻_into_these_in_ωB97M-V_eV": 3.45}, {"dissociative attachment": "e⁻ + ScH(NEtMe)2 → ScH(NEtMe) + NEtMe⁻", "eV": {"ωB97M-V": 3.19, "PBE0-D3(BJ)": 3.17, "r²SCAN-D4": 3.09, "B2GP-PLYP-D3(BJ)": 3.35}, "agreement": "They agree on its sign, and span 0.26 eV (8% of ωB97M-V's).", "of_which_eV": {"zero-point": -0.23, "spin–orbit": 0.0}, "dissociation_energy_of_ScH(NEtMe)2⁻_into_these_in_ωB97M-V_eV": 3.44}, {"ion pair": "e⁻ + ScH(NEtMe)2 → ScH(NEtMe)⁻ (rearranged) + NEtMe⁺ (rearranged) + e⁻", "eV": {"ωB97M-V": 8.39, "PBE0-D3(BJ)": 8.37, "r²SCAN-D4": 8.36, "B2GP-PLYP-D3(BJ)": 8.49}, "agreement": "They agree on its sign, and span 0.13 eV (2% of ωB97M-V's).", "of_which_eV": {"zero-point": -0.06, "spin–orbit": 0.0}}]}], "notes": ["In ωB97M-V the lowest dissociative ionisation here is e⁻ + ScH(NEtMe)2 → Sc(NEtMe)2⁺ (rearranged) + H + 2 e⁻, at 8.04 eV. It's the lowest in the other methods too.", "Of the thresholds given, the lowest whose ion keeps its own bonds is e⁻ + ScH(NEtMe)2 → ScH(NEtMe)⁺ + NEtMe + 2 e⁻, at 9.32 eV.", "In ωB97M-V the lowest dissociative attachment here is e⁻ + ScH(NEtMe)2 → Sc(NEtMe)2 + H⁻, at 2.48 eV. Another is lower in B2GP-PLYP-D3(BJ)."]}, "structures": [{"species": "ScH(NEtMe)2", "spin": "singlet", "in_ωB97X-D3(BJ)": {"parts": [{"part": "Sc", "count": 1, "Hirshfeld_charge_e": 0.62}, {"part": "H", "count": 1, "distances_Å": {"Sc–H": 1.868}, "Hirshfeld_charge_e": -0.26}, {"part": "NEtMe", "count": 1, "distances_Å": {"Sc–N": 1.981}, "Hirshfeld_charge_e": -0.17}, {"part": "NEtMe", "count": 1, "distances_Å": {"Sc–N": 1.977}, "Hirshfeld_charge_e": -0.19}], "angles_degrees": {"H–Sc–N": [117], "N–Sc–N": [125]}, "zero_point_energy_eV": 6.164, "atoms_Å": "Sc 0.000 0.000 0.000; H -1.208 1.425 -0.006; C 1.990 -2.629 1.204; C 1.216 -1.899 2.292; N 0.381 -0.850 1.748; C -0.389 -0.169 2.778; H 2.625 -1.930 0.635; H 2.643 -3.406 1.632; H 1.301 -3.120 0.498; H 0.597 -2.628 2.855; H 1.927 -1.476 3.032; H -1.006 0.639 2.338; H -1.083 -0.855 3.304; H 0.259 0.300 3.544; C 3.164 -1.125 -2.461; C 1.698 -1.519 -2.269; N 0.868 -0.465 -1.714; C 0.548 0.584 -2.673; H 3.747 -1.964 -2.875; H 3.270 -0.274 -3.153; H 3.615 -0.834 -1.499; H 1.651 -2.395 -1.603; H 1.279 -1.852 -3.241; H 1.441 1.128 -3.037; H 0.011 0.190 -3.558; H -0.117 1.342 -2.211"}}, {"species": "ScH(NEtMe)2⁺", "spin": "doublet", "⟨S²⟩_in_ωB97M-V": 0.75, "starts_relaxed": {"by the learned potential": 34, "by DFT": 3}, "in_ωB97X-D3(BJ)": {"parts": [{"part": "Sc", "count": 1, "Hirshfeld_charge_e": 0.65, "Hirshfeld_spin": 0.03}, {"part": "H", "count": 1, "distances_Å": {"Sc–H": 1.804}, "Hirshfeld_charge_e": -0.22, "Hirshfeld_spin": 0.0}, {"part": "NEtMe", "count": 1, "distances_Å": {"Sc–N": 2.246}, "Hirshfeld_charge_e": 0.55, "Hirshfeld_spin": 0.96}, {"part": "NEtMe", "count": 1, "distances_Å": {"Sc–N": 1.91}, "Hirshfeld_charge_e": 0.02, "Hirshfeld_spin": 0.01}], "angles_degrees": {"H–Sc–N": [115, 120], "N–Sc–N": [125]}, "zero_point_energy_eV": 6.13, "atoms_Å": "Sc 0.000 0.000 0.000; H 0.634 -0.502 1.613; C 1.555 2.115 -0.379; C 2.161 1.323 -1.537; N 1.525 0.028 -1.648; C 1.967 -0.812 -2.723; H 0.471 2.309 -0.528; H 1.741 1.627 0.600; H 2.004 3.114 -0.294; H 2.049 1.862 -2.498; H 3.248 1.178 -1.394; H 3.069 -0.899 -2.724; H 1.513 -1.809 -2.657; H 1.681 -0.349 -3.688; C -1.741 0.680 -2.650; C -2.634 0.695 -1.415; N -1.856 0.389 -0.227; C -2.600 0.358 1.027; H -2.313 0.901 -3.562; H -0.944 1.442 -2.578; H -1.275 -0.312 -2.794; H -3.117 1.684 -1.308; H -3.450 -0.042 -1.532; H -3.065 1.334 1.248; H -1.923 0.115 1.870; H -3.391 -0.412 1.013"}}, {"species": "ScH(NEtMe)2⁻", "spin": "doublet", "⟨S²⟩_in_ωB97M-V": 0.75, "starts_relaxed": {"by the learned potential": 34, "by DFT": 3}, "in_ωB97X-D3(BJ)": {"parts": [{"part": "Sc", "count": 1, "Hirshfeld_charge_e": 0.07, "Hirshfeld_spin": 0.88}, {"part": "H", "count": 1, "distances_Å": {"Sc–H": 1.922}, "Hirshfeld_charge_e": -0.28, "Hirshfeld_spin": 0.01}, {"part": "NEtMe", "count": 2, "distances_Å": {"Sc–N": 2.044}, "Hirshfeld_charge_e": -0.39, "Hirshfeld_spin": 0.06}], "angles_degrees": {"H–Sc–N": [110, 112], "N–Sc–N": [118]}, "zero_point_energy_eV": 6.074, "atoms_Å": "Sc 0.000 0.000 0.000; H -0.661 1.794 0.197; C 2.820 -1.760 1.291; C 1.790 -1.400 2.355; N 0.662 -0.707 1.800; C -0.308 -0.368 2.816; H 3.161 -0.854 0.765; H 3.697 -2.264 1.732; H 2.379 -2.431 0.537; H 1.471 -2.333 2.878; H 2.288 -0.784 3.143; H -1.174 0.162 2.374; H -0.715 -1.262 3.341; H 0.107 0.307 3.600; C 3.222 -1.465 -2.469; C 1.701 -1.381 -2.264; N 1.228 -0.175 -1.629; C 1.444 1.014 -2.420; H 3.508 -2.438 -2.907; H 3.581 -0.677 -3.151; H 3.751 -1.346 -1.511; H 1.379 -2.247 -1.656; H 1.215 -1.521 -3.259; H 2.515 1.301 -2.523; H 1.040 0.915 -3.455; H 0.932 1.876 -1.955"}}], "run_times": ["ωB97X-D3(BJ) relaxations of a neutral species, with its vibrations, and its single points in four functionals and with spin–orbit coupling, and its ions at that structure, its Hartree–Fock orbitals and its dipole in small fields, in PySCF, 2 runs (25 to 26 atoms): 3,181 to 3,322 s each on 8 vCPUs (AMD EPYC, Intel Xeon).", "search over the ions' shapes, conformers and spins, with the learned potential OrbMol-v2, 4 runs (12 to 26 atoms): 67 to 187 s each on 4 vCPUs (AMD EPYC).", "ωB97X-D3(BJ) relaxations of a cation, with its vibrations, and its single points in four functionals and with spin–orbit coupling, in PySCF, 2 runs (25 to 26 atoms): 1,789 to 2,950 s each on 8 vCPUs (AMD EPYC).", "ωB97X-D3(BJ) relaxations of an anion, with its vibrations, and its single points in four functionals and with spin–orbit coupling, in PySCF, 2 runs (25 to 26 atoms): 3,739 to 4,419 s each on 8 vCPUs (AMD EPYC).", "ωB97X-D3(BJ) relaxations of a neutral species, with its vibrations, and its single points in four functionals and with spin–orbit coupling, and its ions at that structure, its Hartree–Fock orbitals and its dipole in small fields, in PySCF, 3 runs (1 to 14 atoms): 6 to 1,627 s each on 4 vCPUs (AMD EPYC).", "ωB97X-D3(BJ) relaxations of a cation, with its vibrations, and its single points in four functionals and with spin–orbit coupling, in PySCF, 3 runs (1 to 14 atoms): 4 to 528 s each on 4 vCPUs (AMD EPYC).", "ωB97X-D3(BJ) relaxations of an anion, with its vibrations, and its single points in four functionals and with spin–orbit coupling, in PySCF, 3 runs (1 to 14 atoms): 4 to 1,752 s each on 4 vCPUs (AMD EPYC).", "search over shapes, conformers and spins, with the learned potential OrbMol-v2 (14 atoms): 47 s on 4 vCPUs (AMD EPYC)."]}